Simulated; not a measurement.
{"formula": "Cr3Al8", "space_group": "C2/m", "property": "band gap", "method": {"name": "HSE06, without phonons or spin–orbit coupling", "program": "dft", "known_error": "In our tests HSE06 closed several narrow gaps, of up to 0.3 eV, and an optical one of 0.75 eV. A zero can also be false where the real crystal has a lower symmetry."}, "notes": ["The remaining notes are on the crystal's structure and ground state.", "r²SCAN puts the magnetic metals Cr, Fe and Co too low in energy beside many of their compounds, so one that has been made can seem unstable, most of all where that element is among its competing phases.", "r²SCAN can give a metal moments that are too large, or that the real one lacks, and can choose the wrong order."], "values": {"band_gap_eV": 0.0}, "structure": {"cell": {"a": 8.903, "b": 3.834, "c": 9.802, "beta": 103.21}, "sites": [["Cr", "2a", 0, 0, 0], ["Cr", "4i", 0.0903, 0, 0.64], ["Al", "4i", 0.1839, 0, 0.2749], ["Al", "4i", 0.2723, 0, 0.9098], ["Al", "4i", 0.3674, 0, 0.5452], ["Al", "4i", 0.4555, 0, 0.1827]], "relaxed_in": "r²SCAN", "starting_structure": "a guess, made by putting other elements into another crystal's structure, and relaxing or resizing it with learned potentials"}, "ground_state": {"method": "r²SCAN", "program": "dft", "energy_above_hull_meV_per_atom": 40, "band_gap_eV": 0.0, "magnetic_order": "antiferromagnetic"}, "run_times": {"this_property": ["HSE06 single point with band energies (22 atoms, 60 k-points, bands at 9 k-points, spin-polarised): 50 s on 16 vCPUs (AMD EPYC).", "HSE06 single point (22 atoms, 60 k-points, spin-polarised): 34 s on 16 vCPUs (AMD EPYC).", "Together these used 22 vCPU-minutes."]}}